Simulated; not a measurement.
{"formula": "Ca6PdSi2", "space_group": "P-62m", "property": "relaxed structure and formation energy", "method": {"name": "r²SCAN", "program": "dft", "known_error": "On alloys and other crystals with few anions or none in our tests, it missed measured formation enthalpies by 0.05 eV per atom and volumes by 1.5% on average. Its competing phases and elements may have used any of our builds. Put on one zero, their energies agreed within 0.13 meV per atom in nine of ten, but about one magnetic run in fifty ended in another state."}, "notes": ["A learned potential took the relaxation's first steps, and DFT finished it. No distortion of lower symmetry was looked for, except any that an order of spins or orbitals brings, so the crystal may be unstable against one.", "The hull is built from a list of measured and predicted phases of these elements, in the same method. Most of those were relaxed by a learned potential and then loosely by DFT, which in a few left the potential's cell as it was.", "In our tests the cohesive energies of 22 transition metals missed by 0.4 eV per atom on average, and a compound carries its elements' errors in proportion.", "The states at the Fermi level are averaged over about 0.1 eV.", "A label such as Ca1 counts that element's sites, in the structure's order.", "The formation energy is relative to fcc Ca, fcc Pd (ferromagnetic in r²SCAN, unlike the real metal; the moments lower that metal by about 10 meV per Pd atom) and diamond Si.", "Our list of phases has no other structure of this formula, so none was compared.", "r²SCAN can give a metal moments that are too large, or that the real one lacks, and can choose the wrong order."], "caution": "Some of these results are doubtful; see the notes after them.", "structure": {"cell": {"a": 7.943, "c": 4.533}, "sites": [["Ca", "3f", 0.4191, 0, 0], ["Ca", "3g", 0.7423, 0, 0.5], ["Pd", "1a", 0, 0, 0], ["Si", "2d", "1/3", "2/3", 0.5]], "relaxed_in": "r²SCAN", "before_relaxation": {"source": "a calculated one from the Open Quantum Materials Database", "space_group": "P-62m", "cell": {"a": 7.939, "c": 4.562}, "sites": [["Ca", "3f", 0.4153, 0, 0], ["Ca", "3g", 0.742, 0, 0.5], ["Pd", "1a", 0, 0, 0], ["Si", "2d", "1/3", "2/3", 0.5]]}}, "values": {"formation_energy_eV_per_atom": -0.438, "energy_above_hull_meV_per_atom": 105, "cohesive_energy_eV_per_atom": 3.32, "band_gap_eV": 0.0, "states_at_fermi_level_per_eV_per_atom": 0.72, "unenhanced_sommerfeld_coefficient_mJ_per_K2_per_mol_of_atoms": 1.69, "density_g_per_cm3": 2.7, "volume_Å3_per_atom": 27.52, "magnetic_order": "ferromagnetic", "kind_of_order_is_decided_in_this_method": false, "net_moment_μB_per_formula_unit": 0.28, "dimensions_of_bonding": 3, "is_polar": false, "nearest_neighbours_Å": {"Ca–Si": 2.99, "Ca–Pd": 3.05}, "neighbours": {"Ca1": "4 Si at 3.29 Å, 1 Pd at 3.33 Å and 6 Ca (2 at 3.42 and 4 at 3.69 Å)", "Ca2": "2 Si at 2.99 Å, 2 Pd at 3.05 Å and 8 Ca (2 at 3.42, 2 at 3.55 and 4 at 3.69 Å)", "Pd": "9 Ca (6 at 3.05 and 3 at 3.33 Å) [tricapped trigonal prism]", "Si": "9 Ca (3 at 2.99 and 6 at 3.29 Å) [tricapped trigonal prism]"}, "lowest_mixture_of_other_formulas": [{"formula": "Ca2Si", "space_group": "Pnma", "share_of_atoms": 0.667, "formation_energy_eV_per_atom": -0.544, "structure_is_from": "the Materials Project"}, {"formula": "Ca7Pd3", "space_group": "Pnma", "share_of_atoms": 0.222, "formation_energy_eV_per_atom": -0.503, "structure_is_by_analogy": true}, {"formula": "Ca3Pd2", "space_group": "R-3", "share_of_atoms": 0.111, "formation_energy_eV_per_atom": -0.621, "structure_is_from": "the Materials Project"}], "energy_above_that_mixture_meV_per_atom": 105}, "notes_on_the_results": {"notes": ["The magnetic order is undecided, since the lowest states are too close to rank with confidence."]}, "run_times": {"relaxation_and_ground_state": ["The learned potential PET-MAD, first guess at the structure, which DFT may not use (9 atoms): 11 s on 4 vCPUs (AMD EPYC).", "r²SCAN single point, 8 runs (9 atoms): from 7 s (200 k-points, light settings) to 26 s (288 k-points, spin-polarised, light settings) on 4 vCPUs, summing to 2.2 min.", "r²SCAN single point, 7 runs (spin-polarised): from 10 s (9 atoms, 588 k-points) to 41 s (18 atoms, 294 k-points) on 16 vCPUs (AMD EPYC), summing to 2.5 min.", "r²SCAN relaxation (9 atoms, 200 k-points, spin-polarised, 4 steps): 20 s on 16 vCPUs (Intel Xeon).", "r²SCAN relaxation (9 atoms, 200 k-points, 5 steps): 26 s on 4 vCPUs (Intel Xeon).", "r²SCAN single point with band energies (18 atoms, 294 k-points, bands at 72 k-points, spin-polarised): 56 s on 16 vCPUs (AMD EPYC).", "Together these used 72 vCPU-minutes."]}}